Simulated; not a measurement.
{"formula": "Y3Pd3Al8", "space_group": "C2/m", "property": "electric field gradients and quadrupole couplings", "method": {"name": "r²SCAN", "program": "our DFT code", "known_error": "In our tests on 74 crystals, 83 quadrupole couplings of various elements lay typically 10% from the measured ones, and within 25% four times in five, though small ones can be far off."}, "notes": ["The gradients are for atoms at rest. Vzz is the tensor's principal value of largest size. A coupling is the size of eQVzz/h, for the isotope's tabulated quadrupole moment Q (Stone, IAEA, INDC(NDS)-0833, 2021). A site's number counts its element's sites in the structure's order."], "caution": "Some of these results are doubtful; see the notes after them.", "values": {"sites": {"Y1": {"Vzz_1e21_V_per_m2": -6.47, "asymmetry": 0.55}, "Y2": {"Vzz_1e21_V_per_m2": 2.78, "asymmetry": 0.07}, "Pd1": {"Vzz_1e21_V_per_m2": 2.35, "asymmetry": 0.54, "isotope": "105Pd", "quadrupole_coupling_size_MHz": 37.5, "highest_NQR_line_MHz": 10.7}, "Pd2": {"Vzz_1e21_V_per_m2": 4.91, "asymmetry": 0.28, "isotope": "105Pd", "quadrupole_coupling_size_MHz": 78.3, "highest_NQR_line_MHz": 23.1}, "Al1": {"Vzz_1e21_V_per_m2": -1.88, "asymmetry": 0.31, "Vzz_axis": "along c", "isotope": "27Al", "quadrupole_coupling_size_MHz": 6.67, "highest_NQR_line_MHz": 1.96}, "Al2": {"Vzz_1e21_V_per_m2": 1.94, "asymmetry": 0.02, "Vzz_axis": "at 86° to its shortest bond (to Pd)", "isotope": "27Al", "quadrupole_coupling_size_MHz": 6.88, "highest_NQR_line_MHz": 2.06}, "Al3": {"Vzz_1e21_V_per_m2": 1.24, "asymmetry": 0.64, "Vzz_axis": "towards a neighbouring Al", "isotope": "27Al", "quadrupole_coupling_size_MHz": 4.4, "highest_NQR_line_MHz": 1.24}, "Al4": {"Vzz_1e21_V_per_m2": -1.47, "asymmetry": 0.1, "Vzz_axis": "towards a neighbouring Pd", "isotope": "27Al", "quadrupole_coupling_size_MHz": 5.21, "highest_NQR_line_MHz": 1.56}}}, "structure": {"cell": {"a": 15.664, "b": 4.379, "c": 9.239, "beta": 125.71}, "sites": [["Y", "2a", 0, 0, 0], ["Y", "4i", 0.2874, 0, 0.2943], ["Pd", "2c", 0, 0, 0.5], ["Pd", "4i", 0.3512, 0, 0.9954], ["Al", "4i", 0.1347, 0, 0.4244], ["Al", "4i", 0.1495, 0, 0.8665], ["Al", "4i", 0.3476, 0, 0.7173], ["Al", "4i", 0.4953, 0, 0.3262]], "relaxed_in": "r²SCAN", "starting_structure": "a calculated one from the Alexandria database"}, "ground_state": {"method": "r²SCAN", "program": "our DFT code", "energy_above_hull_meV_per_atom": 48, "magnetic_order": "none"}, "notes_on_the_results": {"notes": ["By Löwdin's projections, Al1's p orbital along the axis of Vzz holds 0.86 electrons, and the two across it 0.70 each on average; Al2's p orbital along the axis of Vzz holds 0.68 electrons, and the two across it 0.81 each on average; Al4's p orbital along the axis of Vzz holds 0.82 electrons, and the two across it 0.73 each on average. These counts move charge from anions to cations, so they compare only between sites with like neighbours, and to about 0.03 electron. In our tests an imbalance of under 0.2 electron followed the gradient poorly.", "The gradient at Pd1 and Pd2 is what is left of large parts that cancel. In our repeats of gradients over 0.3 × 10²¹ V/m² that passed our other checks, our DFT code's and VASP's sizes differed by over a quarter at 3 of 36 sites of Pd and 12 of 55 of Pt.", "At Y1, Y2, Pd1 and Pd2, a coarser mesh of k-points may change the gradient by up to a quarter, or by 0.04 × 10²¹ V/m² where it is small."]}, "run_times": {"this_property": ["Our DFT code, r²SCAN single point with electric field gradients, 2 runs (14 atoms): 12 s (400 k-points) and 19 s (768 k-points) on 16 vCPUs (AMD EPYC).", "Our DFT code, r²SCAN single point (14 atoms, 400 k-points): 16 s on 16 vCPUs (AMD EPYC).", "Together these used 13 vCPU-minutes."]}}